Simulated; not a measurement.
{"material": "TiSe on GaN(0001)", "family": "contacts to nitride semiconductors", "design": {"semiconductor": "GaN", "face": "(0001)", "contact": "TiSe"}, "name": "TiSe on GaN(0001)", "semiconductor": "GaN", "semiconductor_face": "(0001)", "contact": "TiSe", "contact_structure": "relaxed from COD 1538229", "contact_space_group": "Pnma", "spin": "none, so any magnetic order is left out", "terminating_element": null, "segregated_element": null, "method": "Periodic cells of alternating semiconductor and contact, each with two interfaces and its own orientation of the contact, which takes the strain. The learned potential PET-MAD chose each cell's endings and arrangement. Our DFT code then relaxed all but the semiconductor's middle in r²SCAN (PAW, 480 eV). A barrier joins r²SCAN's Fermi level to the bulk's HSE06 band edges through the electrostatic potential in that middle, with spin–orbit coupling in the valence edge. It is the named face's, and the interface energy is the mean of that face's and the opposite one's. The interface energy is against the bulk semiconductor and the strained contact, whose strain energy is the learned potential's, at the chemical potentials given, which are in the middle of any range that is left free, and against the pure element for any added atoms. That with no reservoir has each cell at the potentials that favour it least, of those that the two crystals allow. A relaxation has settled once its forces are under 0.12 eV/Å and the next step promises under 0.03 eV, or once they are under 0.35 eV/Å and two steps have gained under 0.03 eV.", "check_against_measurements": {"summary": "This method failed its comparison with measurements on such contacts. Against published electron barriers of 13 contacts on GaN and AlN, it was 1.16 eV off (root mean square), though studies of n-type and p-type layers differ by more than that among themselves. Within one study, the difference between two contacts was 1.00 eV off, which is worse than the 0.42 eV of predicting none. AlGaN₂, BN, most compounds and interface energies are unchecked. That comparison came before the search was made to favour stoichiometric faces, and a rerun of most of its cases was still worse than predicting none. The calculated gaps of GaN and AlN are 3.15 and 5.61 eV, against a measured 3.43 (Liu et al., MRS Proceedings) and 6.02 (Physical Review B 82, 075208, 2010). So these values are this method's, and aren't known to be a real contact's.", "properties": {}}, "notes": ["with one cell, the barrier is that of the arrangement found, and another search could give a different one", "on this polar face the barrier is rough, as the potential's slope in the semiconductor's middle is followed in a straight line to the face", "every interface is clean and at 0 K; the search lets the outer 3 to 4 Å of each crystal mix, which for a reactive metal can take up most or all of the contact, as that may be only 11 Å thick", "the search is short and can miss the lowest arrangement, and the barriers have no image lowering or band bending", "the k-mesh is shifted to leave out the zone's centre, so states at a band's very edge aren't sampled; a negative barrier means that the Fermi level lies in the band, and its size is rough", "VASP supplied the band edges' small steps from the k-mesh to the true extrema, and the spin–orbit shift", "in choosing the cells, any more or less N than a stoichiometric face has was priced at whichever end of the semiconductor's range of chemical potentials favours it least", "the search could add or remove outer atoms, so the element that meets the contact needn't be the one that usually ends this face"], "caution": "Some of these results are doubtful; see the notes after them.", "electron_barrier_eV": 0.19, "hole_barrier_eV": 2.96, "hse06_band_gap_eV": 3.15, "interface_energy_J_per_m2": 0.24, "interface_energy_with_no_reservoir_J_per_m2": 1.2, "values_are": "means over the cells", "cells_without_a_result": 0, "barrier_standard_error_eV": 0.27, "barrier_standard_error_is": "from the 0.27 eV by which such a contact's cells usually scatter", "chemical_potentials_against_the_elements_eV": {"Ga": -0.65, "N": -0.65, "Ti": -1.27, "Se": -1.27}, "cells": [{"contact_face": "(100)", "contact_strains_percent": [5.8, 2.2], "area_angstrom2": 70.4, "formula": "Ga64N71Se24Ti27", "electron_barrier_eV": 0.19, "hole_barrier_eV": 2.96, "interface_energy_J_per_m2": 0.24, "rough_electron_barrier_at_the_opposite_face_eV": 0.89, "k_mesh": [4, 2, 1], "largest_force_eV_per_angstrom": 0.098, "relaxation_settled": true, "thickest_mixed_layer_angstrom": 0.5, "contact_atoms": 51, "contact_atoms_over_3.6_angstrom_from_the_semiconductors": 31, "structure_from_the_learned_potential": {"lattice_angstrom": [[6.377, 0.0, 0.0], [0.0, 11.045, 0.0], [0.229, -2.967, 36.071]], "species": ["Ti", "Ti", "Ti", "Ti", "Ti", "Ti", "Se", "Se", "Se", "Se", "Se", "Se", "Ti", "Ti", "N", "N", "N", "N", "N", "N", "N", "N", "Ga", "Ti", "Ga", "Ga", "Ga", "Ga", "Ga", "Ga", "N", "N", "N", "N", "N", "N", "N", "N", "Ga", "Ga", "Ga", "Ga", "Ga", "Ga", "Ga", "Ga", "N", "N", "N", "N", "N", "N", "N", "N", "Ga", "Ga", "Ga", "Ga", "Ga", "Ga", "Ga", "Ga", "N", "N", "N", "N", "N", "N", "N", "N", "Ga", "Ga", "Ga", "Ga", "Ga", "Ga", "Ga", "Ga", "N", "N", "N", "N", "N", "N", "N", "N", "Ga", "Ga", "Ga", "Ga", "Ga", "Ga", "Ga", "Ga", "N", "N", "N", "N", "N", "N", "N", "N", "Ga", "Ga", "Ga", "Ga", "Ga", "Ga", "Ga", "Ga", "N", "N", "N", "N", "N", "N", "N", "N", "Ga", "Ga", "Ga", "Ga", "Ga", "Ga", "Ga", "Ga", "Ga", "N", "N", "N", "Ga", "N", "N", "N", "N", "Ga", "Ga", "Ga", "Ga", "Ga", "Ga", "N", "Ga", "N", "N", "N", "Ti", "N", "N", "N", "N", "Ti", "Ti", "Ti", "Ti", "Ti", "Se", "Se", "Se", "Se", "Se", "Se", "Ti", "Ti", "Ti", "Ti", "Ti", "Ti", "Se", "Se", "Se", "Se", "Se", "Se", "Ti", "Ti", "Ti", "Ti", "Ti", "Ti", "Se", "Se", "Se", "Se", "Se", "Se"], "cartesian_positions_angstrom": [[0.519, 2.864, -15.307], [0.471, 10.348, -15.288], [0.523, 6.623, -15.23], [4.059, 4.842, -15.259], [4.122, 8.454, -15.24], [4.048, 1.046, -15.326], [1.811, 8.522, -13.972], [1.778, 4.706, -13.903], [1.764, 1.085, -13.996], [4.874, 2.924, -13.785], [4.93, 6.619, -13.703], [4.896, 10.329, -13.673], [3.189, 3.775, -11.806], [3.218, 9.2, -11.802], [1.742, 2.829, -10.82], [4.66, 8.348, -10.776], [3.178, 10.884, -10.744], [3.206, 5.377, -10.73], [1.717, 8.348, -10.732], [4.669, 2.814, -10.717], [6.378, 5.562, -10.65], [0.004, 0.096, -10.537], [0.015, 7.393, -10.239], [0.009, 1.908, -10.238], [3.194, 1.687, -10.052], [3.185, 7.226, -10.015], [1.489, 4.674, -9.976], [4.856, 10.169, -9.961], [4.905, 4.668, -9.95], [1.521, 10.154, -9.951], [0.007, 1.875, -8.21], [6.379, 7.402, -8.197], [3.185, 1.803, -8.126], [3.195, 7.328, -8.107], [1.601, 4.605, -8.065], [4.784, 10.126, -8.057], [4.785, 4.607, -8.047], [1.595, 10.127, -8.048], [0.006, 5.572, -7.46], [4.782, 2.757, -7.469], [1.583, 8.269, -7.464], [0.002, 0.033, -7.454], [4.802, 8.269, -7.463], [1.599, 2.761, -7.463], [3.189, 11.032, -7.41], [3.192, 5.508, -7.409], [0.001, 0.011, -5.518], [3.19, 11.045, -5.49], [1.594, 2.757, -5.526], [6.38, 5.534, -5.518], [4.785, 2.755, -5.528], [3.189, 5.522, -5.488], [1.595, 8.279, -5.521], [4.785, 8.279, -5.521], [4.789, 10.122, -4.863], [1.591, 10.121, -4.864], [6.378, 1.843, -4.86], [4.791, 4.602, -4.865], [3.19, 1.844, -4.859], [1.59, 4.603, -4.863], [6.379, 7.366, -4.857], [3.19, 7.368, -4.86], [4.783, 10.125, -2.917], [1.594, 10.125, -2.917], [6.377, 1.841, -2.917], [4.783, 4.602, -2.917], [3.188, 1.841, -2.917], [1.594, 4.602, -2.917], [6.377, 7.363, -2.917], [3.188, 7.363, -2.917], [0.0, 0.0, -2.277], [3.188, 11.045, -2.277], [1.594, 2.761, -2.277], [6.377, 5.522, -2.277], [4.783, 2.761, -2.277], [3.188, 5.522, -2.277], [1.594, 8.284, -2.277], [4.783, 8.284, -2.277], [0.0, 0.0, -0.32], [3.188, 11.045, -0.32], [1.594, 2.761, -0.32], [6.377, 5.522, -0.32], [4.783, 2.761, -0.32], [3.188, 5.522, -0.32], [1.594, 8.284, -0.32], [4.783, 8.284, -0.32], [4.783, 10.125, 0.32], [1.594, 10.125, 0.32], [6.377, 1.841, 0.32], [4.783, 4.602, 0.32], [3.188, 1.841, 0.32], [1.594, 4.602, 0.32], [6.377, 7.363, 0.32], [3.188, 7.363, 0.32], [4.783, 10.125, 2.277], [1.594, 10.125, 2.277], [6.377, 1.841, 2.277], [4.783, 4.602, 2.277], [3.188, 1.841, 2.277], [1.594, 4.602, 2.277], [6.377, 7.363, 2.277], [3.188, 7.363, 2.277], [0.0, 0.0, 2.917], [3.188, 11.045, 2.917], [1.594, 2.761, 2.917], [6.377, 5.522, 2.917], [4.783, 2.761, 2.917], [3.188, 5.522, 2.917], [1.594, 8.284, 2.917], [4.783, 8.284, 2.917], [-0.004, 0.006, 4.894], [3.192, 11.045, 4.879], [1.59, 2.758, 4.891], [6.374, 5.522, 4.898], [4.782, 2.762, 4.891], [3.185, 5.523, 4.884], [1.592, 8.278, 4.888], [4.783, 8.278, 4.899], [4.779, 10.122, 5.489], [1.598, 10.126, 5.466], [6.374, 1.846, 5.506], [4.773, 4.602, 5.494], [3.188, 1.841, 5.482], [1.596, 4.6, 5.492], [6.38, 7.361, 5.51], [3.185, 7.36, 5.495], [3.206, 11.073, 8.09], [4.773, 10.119, 7.475], [3.188, 1.848, 7.457], [1.602, 4.596, 7.467], [1.616, 2.768, 8.088], [4.754, 4.6, 7.47], [6.387, 7.359, 7.514], [3.176, 7.356, 7.49], [1.604, 10.128, 7.425], [3.173, 5.518, 8.095], [6.381, 11.018, 8.035], [1.605, 8.309, 8.075], [4.772, 8.273, 8.082], [6.368, 5.5, 8.071], [4.753, 2.771, 8.094], [6.37, 1.846, 7.532], [2.231, 10.544, 10.363], [6.347, 5.151, 9.952], [4.731, 8.236, 10.049], [0.144, 10.909, 10.043], [6.386, 1.736, 10.549], [1.71, 8.577, 10.122], [3.137, 5.572, 10.136], [4.714, 2.68, 10.108], [1.642, 2.712, 10.102], [3.189, 7.454, 10.735], [6.27, 9.111, 10.669], [4.782, 4.59, 10.826], [1.526, 4.562, 10.85], [3.188, 1.925, 11.124], [6.346, 5.433, 12.851], [3.088, 3.669, 12.996], [2.958, 11.046, 13.095], [6.259, 1.773, 12.987], [3.078, 7.345, 13.235], [6.278, 9.169, 13.103], [0.669, 0.03, 14.607], [0.686, 7.21, 14.549], [0.639, 3.648, 14.538], [4.314, 1.79, 14.544], [4.263, 9.306, 14.595], [4.439, 5.396, 14.512], [2.001, 5.435, 15.947], [1.927, 9.168, 16.006], [1.978, 1.846, 15.994], [5.157, 3.63, 16.242], [5.138, 7.299, 16.191], [5.129, 11.059, 16.274], [1.195, 3.666, 17.673], [1.164, 7.252, 17.609], [1.141, 11.06, 17.647], [3.843, 5.468, 17.676], [3.858, 9.147, 17.658], [3.836, 1.856, 17.719], [6.258, 5.482, 19.113], [6.227, 9.152, 19.051], [6.257, 1.831, 19.129], [3.066, 3.678, 19.342], [3.058, 7.307, 19.279], [3.061, 11.014, 19.281]]}, "structure_relaxed_in_r2scan": {"lattice_angstrom": [[6.377, 0.0, 0.0], [0.0, 11.045, 0.0], [0.439, -3.0, 36.05]], "species": ["Ti", "Ti", "Ti", "Ti", "Ti", "Ti", "Se", "Se", "Se", "Se", "Se", "Se", "Ti", "Ti", "N", "N", "N", "N", "N", "N", "N", "N", "Ga", "Ti", "Ga", "Ga", "Ga", "Ga", "Ga", "Ga", "N", "N", "N", "N", "N", "N", "N", "N", "Ga", "Ga", "Ga", "Ga", "Ga", "Ga", "Ga", "Ga", "N", "N", "N", "N", "N", "N", "N", "N", "Ga", "Ga", "Ga", "Ga", "Ga", "Ga", "Ga", "Ga", "N", "N", "N", "N", "N", "N", "N", "N", "Ga", "Ga", "Ga", "Ga", "Ga", "Ga", "Ga", "Ga", "N", "N", "N", "N", "N", "N", "N", "N", "Ga", "Ga", "Ga", "Ga", "Ga", "Ga", "Ga", "Ga", "N", "N", "N", "N", "N", "N", "N", "N", "Ga", "Ga", "Ga", "Ga", "Ga", "Ga", "Ga", "Ga", "N", "N", "N", "N", "N", "N", "N", "N", "Ga", "Ga", "Ga", "Ga", "Ga", "Ga", "Ga", "Ga", "Ga", "N", "N", "N", "Ga", "N", "N", "N", "N", "Ga", "Ga", "Ga", "Ga", "Ga", "Ga", "N", "Ga", "N", "N", "N", "Ti", "N", "N", "N", "N", "Ti", "Ti", "Ti", "Ti", "Ti", "Se", "Se", "Se", "Se", "Se", "Se", "Ti", "Ti", "Ti", "Ti", "Ti", "Ti", "Se", "Se", "Se", "Se", "Se", "Se", "Ti", "Ti", "Ti", "Ti", "Ti", "Ti", "Se", "Se", "Se", "Se", "Se", "Se"], "cartesian_positions_angstrom": [[0.404, 3.036, -15.2], [0.333, 10.582, -15.205], [0.376, 6.861, -15.158], [3.982, 5.084, -15.159], [4.054, 8.635, -15.144], [4.08, 1.239, -15.198], [1.712, 8.726, -13.912], [1.652, 4.938, -13.795], [1.695, 1.286, -13.936], [4.816, 3.17, -13.674], [4.843, 6.828, -13.559], [4.836, 10.497, -13.544], [3.081, 3.882, -11.936], [3.25, 9.219, -11.872], [1.725, 2.844, -10.792], [4.664, 8.359, -10.743], [3.167, 10.887, -10.724], [3.196, 5.384, -10.729], [1.713, 8.336, -10.713], [4.703, 2.778, -10.649], [6.366, 5.553, -10.613], [-0.001, 0.094, -10.496], [0.009, 7.396, -10.284], [0.011, 1.912, -10.257], [3.191, 1.708, -10.091], [3.181, 7.243, -10.032], [1.491, 4.666, -9.975], [4.837, 10.17, -9.964], [4.88, 4.632, -9.986], [1.529, 10.139, -9.97], [0.008, 1.875, -8.183], [6.375, 7.404, -8.181], [3.178, 1.803, -8.119], [3.194, 7.332, -8.094], [1.601, 4.602, -8.046], [4.778, 10.132, -8.04], [4.774, 4.603, -8.044], [1.591, 10.125, -8.038], [-0.005, 5.569, -7.49], [4.779, 2.75, -7.493], [1.579, 8.269, -7.48], [0.002, 0.04, -7.467], [4.799, 8.273, -7.476], [1.598, 2.753, -7.474], [3.181, 11.037, -7.423], [3.191, 5.508, -7.422], [-0.001, 0.012, -5.506], [3.187, 11.046, -5.481], [1.594, 2.76, -5.513], [6.376, 5.534, -5.52], [4.781, 2.757, -5.524], [3.188, 5.522, -5.482], [1.595, 8.277, -5.513], [4.783, 8.28, -5.512], [4.786, 10.122, -4.875], [1.589, 10.121, -4.876], [6.375, 1.846, -4.871], [4.79, 4.602, -4.879], [3.189, 1.844, -4.87], [1.586, 4.605, -4.877], [6.377, 7.364, -4.871], [3.189, 7.366, -4.87], [4.783, 10.125, -2.917], [1.594, 10.125, -2.917], [6.377, 1.841, -2.917], [4.783, 4.602, -2.917], [3.188, 1.841, -2.917], [1.594, 4.602, -2.917], [6.377, 7.363, -2.917], [3.188, 7.363, -2.917], [0.0, 0.0, -2.277], [3.188, 11.045, -2.277], [1.594, 2.761, -2.277], [6.377, 5.522, -2.277], [4.783, 2.761, -2.277], [3.188, 5.522, -2.277], [1.594, 8.284, -2.277], [4.783, 8.284, -2.277], [0.0, 0.0, -0.32], [3.188, 11.045, -0.32], [1.594, 2.761, -0.32], [6.377, 5.522, -0.32], [4.783, 2.761, -0.32], [3.188, 5.522, -0.32], [1.594, 8.284, -0.32], [4.783, 8.284, -0.32], [4.783, 10.125, 0.32], [1.594, 10.125, 0.32], [6.377, 1.841, 0.32], [4.783, 4.602, 0.32], [3.188, 1.841, 0.32], [1.594, 4.602, 0.32], [6.377, 7.363, 0.32], [3.188, 7.363, 0.32], [4.783, 10.125, 2.277], [1.594, 10.125, 2.277], [6.377, 1.841, 2.277], [4.783, 4.602, 2.277], [3.188, 1.841, 2.277], [1.594, 4.602, 2.277], [6.377, 7.363, 2.277], [3.188, 7.363, 2.277], [0.0, 0.0, 2.917], [3.188, 11.045, 2.917], [1.594, 2.761, 2.917], [6.377, 5.522, 2.917], [4.783, 2.761, 2.917], [3.188, 5.522, 2.917], [1.594, 8.284, 2.917], [4.783, 8.284, 2.917], [-0.01, 0.015, 4.872], [3.188, 11.054, 4.858], [1.595, 2.761, 4.88], [6.374, 5.517, 4.888], [4.784, 2.764, 4.879], [3.19, 5.525, 4.875], [1.595, 8.272, 4.866], [4.788, 8.275, 4.881], [4.77, 10.123, 5.488], [1.595, 10.123, 5.46], [6.376, 1.856, 5.522], [4.773, 4.599, 5.524], [3.192, 1.843, 5.514], [1.602, 4.602, 5.514], [6.385, 7.358, 5.528], [3.188, 7.362, 5.514], [3.18, 11.04, 8.134], [4.761, 10.116, 7.433], [3.2, 1.842, 7.469], [1.616, 4.599, 7.468], [1.632, 2.771, 8.127], [4.759, 4.596, 7.488], [6.398, 7.354, 7.506], [3.186, 7.365, 7.485], [1.586, 10.116, 7.374], [3.182, 5.535, 8.137], [6.37, 11.014, 7.992], [1.61, 8.326, 8.103], [4.787, 8.286, 8.1], [6.382, 5.495, 8.109], [4.758, 2.762, 8.164], [6.378, 1.861, 7.517], [2.243, 10.705, 10.393], [6.394, 5.144, 9.972], [4.785, 8.275, 10.04], [0.11, 10.923, 9.929], [6.456, 1.682, 10.567], [1.738, 8.609, 10.091], [3.177, 5.632, 10.145], [4.748, 2.694, 10.173], [1.65, 2.76, 10.106], [3.23, 7.535, 10.771], [6.324, 9.163, 10.68], [4.827, 4.634, 10.849], [1.603, 4.584, 10.91], [3.194, 2.024, 11.241], [6.384, 5.594, 12.844], [3.185, 3.85, 13.069], [3.122, 11.233, 13.274], [6.343, 1.921, 13.019], [3.19, 7.532, 13.281], [6.356, 9.365, 13.11], [0.716, 0.193, 14.679], [0.702, 7.375, 14.568], [0.657, 3.832, 14.584], [4.454, 1.926, 14.64], [4.415, 9.513, 14.662], [4.578, 5.659, 14.608], [2.05, 5.641, 15.972], [2.025, 9.335, 15.996], [2.038, 2.023, 16.012], [5.24, 3.823, 16.342], [5.234, 7.518, 16.305], [5.247, 11.23, 16.416], [1.382, 3.843, 17.703], [1.383, 7.492, 17.692], [1.384, 11.189, 17.706], [3.85, 5.65, 17.731], [3.838, 9.354, 17.756], [3.844, 2.016, 17.77], [6.378, 5.669, 19.159], [6.361, 9.335, 19.082], [6.394, 2.015, 19.199], [3.196, 3.847, 19.423], [3.217, 7.492, 19.398], [3.203, 11.199, 19.43]]}}], "notes_on_the_results": {"notes": ["in cell 1 the two interfaces together hold much more N than the semiconductor's formula gives, as the search could add and remove atoms; a real contact with less N to draw on could have another barrier", "at electron barriers under 0.29 eV the Fermi level is inside r²SCAN's own conduction band, whose electrons may hold the barrier up", "the search could add or remove atoms at the chemical potentials given, as if from a reservoir, and the interface energy includes what that gained; had the two crystals been their only source, with pure elements left over, the same cells would give 1.20 J/m², or less if those elements reacted in turn"]}, "run_times": ["structure search with the learned potential PET-MAD, 2 runs (186 to 207 atoms): 728 to 1,146 s each on 16 vCPUs (AMD EPYC, Intel Xeon).", "r²SCAN relaxation in our DFT code (186 atoms): 503 s on 16 vCPUs (AMD EPYC).", "r²SCAN single point in our DFT code (186 atoms): 863 s on 16 vCPUs (AMD EPYC)."]}